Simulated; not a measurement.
{"formula": "NaTl2PuI6", "space_group": "R3", "property": "Bader charges", "method": {"name": "r²SCAN+U (U = 1 eV on Pu), with Bader's analysis of the density", "program": "our DFT code", "known_error": "In our tests on over 100 crystals, our DFT code's and VASP's mean charges of an element differed by 0.01 e in the median, and by about 0.3 e at most, in perchlorates, where our DFT code's match a calculation with all the electrons."}, "notes": ["A Bader charge is not an oxidation state: in a salt it's usually smaller, and in an alloy it also counts how the atoms share the space.", "Our own script averages the atoms' charges, and gives any maximum of the density on a bond between two like atoms of a non-metal or metalloid to those atoms.", "The values leave out spin–orbit coupling.", "The remaining notes are on the crystal's structure and ground state.", "r²SCAN+U can choose the wrong magnetic order, or give one to a crystal that really has none."], "caution": "The crystal's structure or ground state is in some doubt; see the notes after the results.", "structure": {"cell": {"a": 8.494, "c": 21.479}, "sites": [["Na", "3a", 0, 0, 0], ["Tl", "3a", 0, 0, 0.2046], ["Tl", "3a", 0, 0, 0.7107], ["Pu", "3a", 0, 0, 0.5044], ["I", "9b", 0.0191, 0.6179, 0.2589], ["I", "9b", 0.0658, 0.3329, 0.0919]], "relaxed_in": "r²SCAN+U (U = 1 eV on Pu)", "starting_structure": "a calculated one from the Alexandria database"}, "values": {"mean_charges_e": {"Na": 0.88, "Tl": 0.64, "Pu": 1.81, "I": -0.66}, "mean_basin_volumes_Å3": {"Na": 10.6, "Tl": 35.7, "Pu": 23.0, "I": 54.7}}, "ground_state": {"method": "r²SCAN+U", "program": "our DFT code", "energy_above_hull_meV_per_atom": 13, "magnetic_order": "ferromagnetic", "kind_of_order_is_decided_in_this_method": false}, "notes_on_the_results": {"notes": ["The basins leave out 3% of the cell, where the density is under 0.001 electrons per bohr³.", "The remaining notes are on the crystal's structure and ground state.", "The ground state's moments on plutonium are the spins alone, without the orbital moments that spin–orbit coupling brings. The real moments on plutonium, and their order, may be quite different, or they may vanish.", "The magnetic order is undecided, since the lowest states are too close to rank with confidence. The spins lie 8.5 Å or more apart and hardly couple, so they would be paramagnetic at all but the lowest temperatures.", "The gap depends on the order: in r²SCAN+U and on the same k-points, another state, with opposed spins and no net moment, has a gap that is 0.07 eV wider.", "An order of the f orbitals strains the crystal by up to 0.3% and shifts atoms by up to 0.01 Å, which is averaged out in the structure that is given."]}, "run_times": {"this_property": ["Our DFT code, r²SCAN+U single point with Bader charges (10 atoms, 90 k-points, spin-polarised): 2.1 min on 16 vCPUs (Intel Xeon)."]}}